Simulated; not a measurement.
{"formula": "Ca3Ni6As5", "space_group": "Pmmn", "property": "plasma frequency and Fermi velocity", "method": {"name": "r²SCAN", "program": "The DFT code and BoltzTraP2 26.3.1", "known_error": "In our tests on 28 metals, its plasma frequencies missed the measured ones by 13% in the median and were mostly too high, most of all in the magnets Fe and FeSn, at 1.7 and 2.6 times the measured."}, "notes": ["BoltzTraP2 interpolated the bands from 1428 irreducible k-points. The sums over the Fermi surface are at 300 K, without spin–orbit coupling. The plasma frequency is Drude's, unscreened. All electrons are taken to have one mean free path λ, which isn't calculated. Correlations that make electrons heavier are left out."], "values": {"plasma_frequency_eV": 2.89, "rms_fermi_velocity_1e5_m_per_s": 2.8, "resistivity_times_mean_free_path_1e-16_ohm_m2": 18.1, "lowest_plasma_frequency_eV": 2.09, "highest_plasma_frequency_eV": 3.87, "resistivity_times_mean_free_path_along_best_axis_1e-16_ohm_m2": 10.7, "resistivity_times_mean_free_path_along_worst_axis_1e-16_ohm_m2": 32.3}, "structure": {"origin_choice": 2, "cell": {"a": 3.89, "b": 11.888, "c": 9.791}, "sites": [["Ca", "2a", 0.25, 0.25, 0.2463], ["Ca", "4e", 0.25, 0.5917, 0.2471], ["Ni", "2b", 0.25, 0.75, 0.0015], ["Ni", "2b", 0.25, 0.75, 0.5176], ["Ni", "4e", 0.25, 0.0785, 0.4927], ["Ni", "4e", 0.25, 0.5637, 0.8883], ["As", "2a", 0.25, 0.25, 0.6134], ["As", "4e", 0.25, 0.1212, 0.9874], ["As", "4e", 0.25, 0.5781, 0.6444]], "relaxed_in": "r²SCAN", "starting_structure": "a calculated one from the Alexandria database"}, "ground_state": {"method": "r²SCAN", "program": "dft", "energy_above_hull_meV_per_atom": 13, "magnetic_order": "none"}, "notes_on_the_results": {"notes": ["The plasma frequency is 3.87 eV along a, 2.39 along b and 2.09 along c, with a root mean square of 2.89. On their own k-mesh, these sums have 0.66 states per eV and atom at the Fermi level.", "The resistivity times λ is 10.7 × 10⁻¹⁶ Ω m² along a, 24.0 along b and 32.3 along c, with a harmonic mean of 18.1."]}, "run_times": {"this_property": ["r²SCAN single point with band energies, 12 runs (28 atoms, 108 k-points): from 34 s (bands at 40 k-points) to 4.4 min (bands at 320 k-points) on 16 vCPUs (Intel Xeon), summing to 30 min.", "BoltzTraP2, band interpolation and Boltzmann transport, 5 runs (28 atoms, 16 bands): from 3 s (40 irreducible k-points) to 13 s (1,428 irreducible k-points) on 4 vCPUs (AMD EPYC), summing to 32 s.", "Together these used 8.0 vCPU-hours."]}}